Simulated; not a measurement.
{"formula": "Sm3OSF5", "space_group": "Pm", "property": "orbital make-up of the electronic states", "method": {"name": "r²SCAN, with Löwdin's projections of the states", "program": "our DFT code", "known_error": "In our tests on 61 crystals, our DFT code and VASP agreed within 0.05 eV on a centre and 1 point on a share nine times in ten, but another choice of orbitals often changes a share by 10 to 60% of itself, and typically moves a centre by 0.1 eV, or by 0.3 for an early metal's d and 0.7 for a metal's p."}, "notes": ["Our DFT code projects the states on free atoms' orbitals, made orthogonal by Löwdin's method, and our own script averages over energy, so counts and shares are approximate.", "A shell's centre is the mean energy of the middle 80% of its filled states, over all its element's atoms, and its marks are the means around their 10% and 90% points. Its count includes its share of the bonds, so a formally empty shell has one too.", "What a shell has below the lowest energy that is counted, as in the 2s bands of N, O and F, is left out, so its count can be short.", "Energies are from the valence-band top, and states are counted down to −12 eV. A shell may have gaps between its marks, so its centre is a mean and needn't be a level. Weight in a distant band can pull a mark far out, and the centre too.", "The shares of the highest filled and the lowest empty state are means over any states that are degenerate with them. Those within 0.3 eV can differ, since a flatter band nearby can outweigh that state.", "The rest of the states lies in shells that aren't named, such as most elements' outer s, or in no orbital, as between the atoms. Most metals' empty p shells aren't projected on, so their neighbours' counts and shares take in part of that weight.", "The d shell of Sm is wide enough to take in part of the neighbours' states, so its weight in the filled states can be too high.", "The remaining notes are on the crystal's structure and ground state.", "Sm is calculated as trivalent, with its 4f electrons held in the core, so their moment and levels are left out. Its PAW file is pslibrary's, regenerated with an added f projector that was set by agreement with VASP.", "Sm's empty 4f level may really lie below the conduction band, and narrow the gap.", "The gap in r²SCAN is usually too narrow, unless a real 4f level lies inside it."], "values": {"filled_shells": {"Sm 5d": {"electrons_per_atom": 1.2, "centre_eV": -3.7, "lower_mark_eV": -7.0, "upper_mark_eV": -0.7}, "O 2p": {"electrons_per_atom": 4.9, "centre_eV": -1.5, "lower_mark_eV": -2.6, "upper_mark_eV": -0.4}, "S 3p": {"electrons_per_atom": 4.8, "centre_eV": -0.81, "lower_mark_eV": -2.3, "upper_mark_eV": -0.2}, "F 2p": {"electrons_per_atom": 5.5, "centre_eV": -4.52, "lower_mark_eV": -5.7, "upper_mark_eV": -3.4}}, "shares_within_0.3_eV_of_the_valence_band_top_percent": {"S 3p": 63, "O 2p": 20, "Sm 5d": 9, "F 2p": 5, "the rest": 3}, "shares_within_0.3_eV_of_the_conduction_band_bottom_percent": {"Sm 5d": 78, "F 2p": 6, "S 3p": 1, "the rest": 15}, "shares_of_the_highest_filled_state_percent": {"S 3p": 73, "O 2p": 10, "Sm 5d": 10, "F 2p": 5, "the rest": 1}, "shares_of_the_lowest_empty_state_percent": {"Sm 5d": 78, "F 2p": 5, "the rest": 16}}, "structure": {"cell": {"a": 9.522, "b": 3.759, "c": 9.571, "beta": 119.61}, "sites": [["Sm", "1a", 0, 0, 0], ["Sm", "1a", 0.1679, 0, 0.6871], ["Sm", "1a", 0.4539, 0, 0.1413], ["Sm", "1b", 0.2737, 0.5, 0.3771], ["Sm", "1b", 0.574, 0.5, 0.8697], ["Sm", "1b", 0.7475, 0.5, 0.5589], ["O", "1a", 0.2526, 0, 0.2209], ["O", "1a", 0.4335, 0, 0.8858], ["S", "1a", 0.5406, 0, 0.6056], ["S", "1b", 0.196, 0.5, 0.9344], ["F", "1a", 0.1442, 0, 0.4343], ["F", "1a", 0.7115, 0, 0.3935], ["F", "1a", 0.7561, 0, 0.9991], ["F", "1a", 0.9166, 0, 0.7066], ["F", "1b", 0.0136, 0.5, 0.1536], ["F", "1b", 0.2996, 0.5, 0.6466], ["F", "1b", 0.4925, 0.5, 0.3205], ["F", "1b", 0.5977, 0.5, 0.1244], ["F", "1b", 0.8242, 0.5, 0.8407], ["F", "1b", 0.9911, 0.5, 0.5575]], "relaxed_in": "r²SCAN", "starting_structure": "a calculated one from the Materials Project"}, "ground_state": {"method": "r²SCAN", "program": "our DFT code", "energy_above_hull_meV_per_atom": 0, "magnetic_order_without_4f_moments": "none"}, "run_times": {"this_property": ["Our DFT code, r²SCAN single point with density of states (20 atoms, 63 k-points, 735-point k-mesh for the density of states): 2.8 min on 16 vCPUs (Intel Xeon)."]}}